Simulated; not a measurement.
{"formula": "Ti5TaAl2", "space_group": "Pbam", "property": "relaxed structure and formation energy", "method": {"name": "r²SCAN", "program": "dft", "known_error": "On alloys and other crystals with few anions or none in our tests, it missed measured formation enthalpies by 0.05 eV per atom and volumes by 1.5% on average. Its competing phases and elements may have used any of our builds. Put on one zero, their energies agreed within 0.13 meV per atom in nine of ten, but about one magnetic run in fifty ended in another state."}, "notes": ["A learned potential took the relaxation's first steps, and DFT finished it. No distortion of lower symmetry was looked for, except any that an order of spins or orbitals brings, so the crystal may be unstable against one.", "The values with spin–orbit coupling rest on a further run, with no atom moved and the spins started along c. All the others leave it out.", "The hull is built from a list of measured and predicted phases of these elements, in the same method. Most of those were relaxed by a learned potential and then loosely by DFT, which in a few left the potential's cell as it was.", "In our tests the cohesive energies of 22 transition metals missed by 0.4 eV per atom on average, and a compound carries its elements' errors in proportion.", "The states at the Fermi level are averaged over about 0.1 eV.", "A label such as Ti1 counts that element's sites, in the structure's order.", "The formation energy is relative to ω-Ti (lower in r²SCAN than its usual form), bcc Ta and fcc Al.", "Our list of phases has no other structure of this formula, so none was compared."], "caution": "Some of these results are doubtful; see the notes after them.", "structure": {"cell": {"a": 5.733, "b": 11.464, "c": 4.052}, "sites": [["Ti", "2a", 0, 0, 0], ["Ti", "4g", 0.0071, 0.2494, 0], ["Ti", "4h", 0.2438, 0.6249, 0.5], ["Ta", "2c", 0, 0.5, 0], ["Al", "4h", 0.2446, 0.8748, 0.5]], "relaxed_in": "r²SCAN", "before_relaxation": {"source": "a calculated one from the Alexandria database", "space_group": "Pbam", "cell": {"a": 5.735, "b": 11.468, "c": 4.058}, "sites": [["Ti", "2a", 0, 0, 0], ["Ti", "4g", 0.0076, 0.2494, 0], ["Ti", "4h", 0.2439, 0.6256, 0.5], ["Ta", "2c", 0, 0.5, 0], ["Al", "4h", 0.2443, 0.8748, 0.5]]}}, "values": {"formation_energy_eV_per_atom": -0.249, "energy_above_hull_meV_per_atom": 39, "cohesive_energy_eV_per_atom": 5.07, "band_gap_eV": 0.0, "states_at_fermi_level_per_eV_per_atom": 0.76, "unenhanced_sommerfeld_coefficient_mJ_per_K2_per_mol_of_atoms": 1.78, "density_g_per_cm3": 5.91, "volume_Å3_per_atom": 16.65, "magnetic_order": "antiferromagnetic", "kind_of_order_is_decided_in_this_method": false, "net_moment_μB_per_formula_unit": 0.0, "formation_energy_with_spin_orbit_eV_per_atom": -0.249, "band_gap_with_spin_orbit_eV": 0.0, "states_at_fermi_level_with_spin_orbit_per_eV_per_atom": 0.77, "dimensions_of_bonding": 3, "is_polar": false, "nearest_neighbours_Å": {"Ti–Al": 2.85, "Ti–Ta": 2.85, "Ti–Ti": 2.86}, "neighbours": {"Ti1": "4 Al at 2.85 Å, 6 Ti (2 at 2.86 and 4 at 2.88 Å) and 2 Ta at 2.87 Å [cuboctahedron]", "Ti2": "7 Ti (3 at 2.86 and 4 at 2.87 Å), 4 Al (2 at 2.86 and 2 at 2.87 Å) and 1 Ta at 2.87 Å [cuboctahedron]", "Ti3": "2 Ta at 2.85 Å, 6 Ti (2 at 2.86, 2 at 2.87 and 2 at 2.88 Å) and 4 Al (2 at 2.86 and 2 at 2.87 Å) [cuboctahedron]", "Ta": "8 Ti (4 at 2.85 and 4 at 2.87 Å) and 4 Al at 2.88 Å [cuboctahedron]", "Al": "10 Ti (2 at 2.85, 4 at 2.86 and 4 at 2.87 Å) and 2 Ta at 2.88 Å [cuboctahedron]"}, "lowest_mixture_of_other_formulas": [{"formula": "Ti3Al", "space_group": "P6_3/mmc", "share_of_atoms": 0.75, "formation_energy_eV_per_atom": -0.296, "structure_is_from": "the Materials Project"}, {"formula": "TiTaAl", "space_group": "P6_3/mmc", "share_of_atoms": 0.188, "formation_energy_eV_per_atom": -0.349, "structure_is_by_analogy": true}, {"formula": "Ta", "space_group": "P-42_1m", "share_of_atoms": 0.062, "formation_energy_eV_per_atom": -0.01, "lies_below_the_elements_reference": true, "structure_is_from": "the Materials Project"}], "energy_above_that_mixture_meV_per_atom": 39}, "notes_on_the_results": {"notes": ["The magnetic order is undecided, since the lowest states are too close to rank with confidence. Only some starts reach its moments, and DFT often gives such a metal moments that the real one lacks, so this one's may not be real."]}, "run_times": {"relaxation_and_ground_state": ["The learned potential PET-MAD, first guess at the structure, which DFT may not use (16 atoms): 17 s on 4 vCPUs (Intel Xeon).", "r²SCAN single point, 5 runs (16 atoms): from 17 s (144 k-points, light settings) to 33 s (32 k-points, spin-polarised) on 4 vCPUs (AMD EPYC), summing to 1.9 min.", "r²SCAN single point, 14 runs: from 7 s (16 atoms, 150 k-points, spin-polarised, light settings) to 62 s (32 atoms, 180 k-points, spin-polarised) on 16 vCPUs (AMD EPYC), summing to 5.1 min.", "r²SCAN relaxation, 3 runs (5 steps): from 12 s (16 atoms, 140 k-points) to 2.2 min (32 atoms, 180 k-points, spin-polarised) on 16 vCPUs (AMD EPYC), summing to 2.6 min.", "r²SCAN single point with band energies (32 atoms, 180 k-points, bands at 84 k-points, spin-polarised): 2.3 min on 16 vCPUs (AMD EPYC).", "r²SCAN single point with density of states (32 atoms, 32 k-points, 256-point k-mesh for the density of states, spin-polarised): 46 s on 16 vCPUs (AMD EPYC).", "r²SCAN+SOC single point with density of states (32 atoms, 32 k-points, 256-point k-mesh for the density of states): 3.1 min on 16 vCPUs (AMD EPYC).", "Together these used 3.9 vCPU-hours."]}}